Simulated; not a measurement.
{"formula": "Ni4Sb3Se5", "space_group": "R3", "property": "orbital make-up of the electronic states", "method": {"name": "r²SCAN, with Löwdin's projections of the states", "program": "our DFT code", "known_error": "In our tests on 61 crystals, our DFT code and VASP agreed within 0.05 eV on a centre and 1 point on a share nine times in ten, but another choice of orbitals often changes a share by 10 to 60% of itself, and typically moves a centre by 0.1 eV, or by 0.3 for an early metal's d and 0.7 for a metal's p."}, "notes": ["Our DFT code projects the states on free atoms' orbitals, made orthogonal by Löwdin's method, and our own script averages over energy, so counts and shares are approximate.", "A shell's centre is the mean energy of the middle 80% of its filled states, over all its element's atoms, and its marks are the means around their 10% and 90% points. Its count includes its share of the bonds, so a formally empty shell has one too.", "Energies are from the Fermi level, and states are counted down to −12 eV, or −17 for Sb 5s, Sb 5p and Se 4p. A shell may have gaps between its marks, so its centre is a mean and needn't be a level. Weight in a distant band can pull a mark far out, and the centre too.", "Densities of states are of both spins, and are converged to about 5%, except beside narrow peaks and in dips. Those at the Fermi level are averaged over about 0.1 eV, so beside a steep edge they take in its tail.", "The rest of the states lies in shells that aren't named, such as most elements' outer s, or in no orbital, as between the atoms. Most metals' empty p shells aren't projected on, so their neighbours' counts and shares take in part of that weight.", "These states are calculated without spin–orbit coupling, which would split Sb 5p and Se 4p."], "structure": {"cell": {"a": 8.456, "c": 10.718}, "sites": [["Ni", "3a", 0, 0, 0], ["Ni", "9b", 0.0046, 0.5112, 0.9889], ["Sb", "9b", 0.0885, 0.4137, 0.5322], ["Se", "3a", 0, 0, 0.3564], ["Se", "3a", 0, 0, 0.6296], ["Se", "9b", 0.0026, 0.7514, 0.1175]], "relaxed_in": "r²SCAN", "starting_structure": "a calculated one, made by putting other elements into a structure from the Materials Project or the Crystallography Open Database and relaxing it with the learned potential PET-OMat"}, "values": {"filled_shells": {"Ni 3d": {"electrons_per_atom": 8.8, "centre_eV": -2.37, "lower_mark_eV": -4.0, "upper_mark_eV": -1.2}, "Sb 5s": {"electrons_per_atom": 1.8, "centre_eV": -9.5, "lower_mark_eV": -11.6, "upper_mark_eV": -3.9}, "Sb 5p": {"electrons_per_atom": 3.0, "centre_eV": -3.87, "lower_mark_eV": null, "upper_mark_eV": -1.3}, "Se 4p": {"electrons_per_atom": 4.4, "centre_eV": -4.09, "lower_mark_eV": -6.8, "upper_mark_eV": -1.3}}, "states_at_the_fermi_level_per_eV_per_atom": 0.51, "mean_states_per_eV_per_atom_in_ranges_from_the_fermi_level": {"−1.5 to 0 eV": 0.42, "−0.3 to 0 eV": 0.51, "0 to 0.3 eV": 0.55, "0 to 1.5 eV": 0.49}, "shares_at_the_fermi_level_percent": {"Ni 3d": 40, "Se 4p": 37, "Sb 5p": 13, "Sb 5s": 4, "the rest": 5}, "states_at_the_fermi_level_per_eV_per_atom_of_its_element": {"Ni 3d": 0.62, "Sb 5s": 0.081, "Sb 5p": 0.27, "Se 4p": 0.45}}, "ground_state": {"method": "r²SCAN", "program": "our DFT code", "energy_above_hull_meV_per_atom": 42, "magnetic_order": "none"}, "notes_on_the_results": {"notes": ["Part of Sb 5p lies far down, among the s bands, which pull its lower mark down to −8.5 eV, so that isn't given as a value.", "Within 1.5 eV of the Fermi level the density of states, per eV and atom and averaged over about 0.1 eV, is highest (0.81) at the lower end of that range. Within 1.5 eV of the Fermi level it is lowest (0.045) at −1.00 eV."]}, "run_times": {"this_property": ["Our DFT code, r²SCAN single point with density of states (12 atoms, 6×6×6 k-mesh, 11×11×11 k-mesh for the density of states): 80 s on 16 vCPUs (AMD EPYC)."]}}